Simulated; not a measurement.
{"formula": "KBiSn2F8", "space_group": "P2/m", "property": "orbital make-up of the electronic states", "method": {"name": "r²SCAN+rVV10, with Löwdin's projections of the states", "program": "our DFT code", "known_error": "In our tests on 61 crystals, our DFT code and VASP agreed within 0.05 eV on a centre and 1 point on a share nine times in ten, but another choice of orbitals often changes a share by 10 to 60% of itself, and typically moves a centre by 0.1 eV, or by 0.3 for an early metal's d and 0.7 for a metal's p."}, "notes": ["Our DFT code projects the states on free atoms' orbitals, made orthogonal by Löwdin's method, and our own script averages over energy, so counts and shares are approximate.", "A shell's centre is the mean energy of the middle 80% of its filled states, over all its element's atoms, and its marks are the means around their 10% and 90% points. Its count includes its share of the bonds, so a formally empty shell has one too.", "What a shell has below the lowest energy that is counted, as in the 2s bands of N, O and F, is left out, so its count can be short.", "Energies are from the valence-band top, and states are counted down to −12 eV, or −17 for K 3p, Bi 6s and Sn 5s. A shell may have gaps between its marks, so its centre is a mean and needn't be a level. Weight in a distant band can pull a mark far out, and the centre too.", "The shares of the highest filled and the lowest empty state are means over any states that are degenerate with them. Those within 0.3 eV can differ, since a flatter band nearby can outweigh that state.", "The rest of the states lies in shells that aren't named, such as most elements' outer s, or in no orbital, as between the atoms. Most metals' empty p shells aren't projected on, so their neighbours' counts and shares take in part of that weight.", "These states are calculated without spin–orbit coupling, which would split Bi 6p and Sn 5p.", "The remaining notes are on the crystal's structure and ground state.", "Without spin–orbit coupling, the gap in r²SCAN+rVV10 of a compound of Pb, Bi or Po can be far wider than the real one, as it is in PbTe and Bi₂Te₃.", "With spin–orbit coupling a gap in r²SCAN+rVV10 is usually too narrow, so it needn't be nearer the real one than the gap without."], "caution": "The crystal's structure or ground state is in some doubt; see the notes after the results.", "values": {"filled_shells": {"K 3p": {"electrons_per_atom": 6.0, "centre_eV": -11.96, "lower_mark_eV": -12.0, "upper_mark_eV": -11.9}, "Bi 6s": {"electrons_per_atom": 1.9, "centre_eV": -9.02, "lower_mark_eV": -10.8, "upper_mark_eV": -2.0}, "Bi 6p": {"electrons_per_atom": 1.0, "centre_eV": -5.57, "lower_mark_eV": -6.4, "upper_mark_eV": -3.9}, "Sn 5s": {"electrons_per_atom": 1.7, "centre_eV": -3.67, "lower_mark_eV": -7.6, "upper_mark_eV": -0.3}, "Sn 5p": {"electrons_per_atom": 0.9, "centre_eV": -4.26, "lower_mark_eV": -6.0, "upper_mark_eV": -1.0}, "F 2p": {"electrons_per_atom": 5.6, "centre_eV": -4.36, "lower_mark_eV": -6.2, "upper_mark_eV": -3.0}}, "shares_within_0.3_eV_of_the_valence_band_top_percent": {"Sn 5s": 55, "F 2p": 35, "Sn 5p": 8, "Bi 6p": 1, "the rest": 1}, "shares_within_0.3_eV_of_the_conduction_band_bottom_percent": {"Sn 5p": 44, "Bi 6p": 29, "F 2p": 13, "Sn 5s": 3, "the rest": 10}, "shares_of_the_highest_filled_state_percent": {"Sn 5s": 56, "F 2p": 35, "Sn 5p": 9, "the rest": 1}, "shares_of_the_lowest_empty_state_percent": {"Sn 5p": 38, "Bi 6p": 37, "F 2p": 14, "the rest": 11}}, "structure": {"cell": {"a": 6.167, "b": 4.213, "c": 7.465, "beta": 91.28}, "sites": [["K", "1a", 0, 0, 0], ["Bi", "1c", 0, 0, 0.5], ["Sn", "2n", 0.4603, 0.5, 0.7471], ["F", "2m", 0.2495, 0, 0.2891], ["F", "2m", 0.2955, 0, 0.7323], ["F", "2n", 0.0985, 0.5, 0.6456], ["F", "2n", 0.2928, 0.5, 0.9891]], "relaxed_in": "r²SCAN+rVV10", "starting_structure": "a calculated one from the Alexandria database"}, "ground_state": {"method": "r²SCAN+rVV10", "program": "our DFT code", "energy_above_hull_meV_per_atom": 71, "magnetic_order": "none"}, "notes_on_the_results": {"notes": ["The highest energy at which K 3p holds most of the states is −11.85 eV, and the next band begins 0.95 eV above that.", "The remaining notes are on the crystal's structure and ground state.", "The crystal's relaxation moved far from the starting structure."]}, "run_times": {"this_property": ["Our DFT code, r²SCAN+rVV10 single point with density of states (12 atoms, 96 k-points, 936-point k-mesh for the density of states): 47 s on 16 vCPUs (Intel Xeon)."]}}